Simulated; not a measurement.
{"material": "amorphous Al₀.₈In₀.₂O₁.₅ on GaN", "family": "amorphous insulators on GaN and silicon carbide", "design": {"channel": "GaN", "host": "Al", "guest": "In", "share": 0.2, "nitrogen": 0}, "what": "one periodic stack of amorphous Al₀.₈In₀.₂O₁.₅ and GaN(0001), with two interfaces", "formula": "Al40Ga120In10H18N120O84", "method": "Quenched from the melt with the learned potential PET-MAD, and partly relaxed in r²SCAN with the channel's inner planes held. The barriers use this stack's line-up, HSE06 edges for the channel, and dielectric-dependent PBE0 edges for the vibrating glass. The channel is two mirrored halves, whose backs are capped with hydrogen and face each other across a gap.", "check_against_measurements": {"summary": "Barriers for holes were compared with 18 photoemission values from three groups, mostly of simple oxides on GaN. A change of insulator within one group's values was 0.63 eV off, against 1.03 eV for predicting no change, but among the metal oxides alone it was hardly better than predicting no change. Barriers for electrons failed the same check (1.6 eV off, no better than no change), and oxynitrides, the interface's own dipole and the other properties are unchecked.", "properties": {"barrier for holes": {"bar": "missed, with an error in a change of 0.63 eV, where 0.5 was allowed and predicting no change gives 1.03", "least_change_taken_as_resolved": "0.65 eV"}}, "failed": {"barrier for electrons": "an error in a change of 1.63 eV, against a bar of 0.50 and 1.60 for predicting no change"}}, "known_limit": "Against 12 measured cases on GaN and SiC, ten of this method's conduction edges were within about 0.8 eV, as often high as low. MgO's was about 3 eV too low, and that of an oxide of Al and Ti 1.5 eV too high. So a change in the barrier for electrons between insulators was no better than predicting none.", "caveats": ["By our own rule, a cell is partly crystallised if its cations' strongest Bragg peak is over half a perfect crystal's. Glassy ones have 0.15 to 0.4 of it, and some lie between.", "The hybrid's gaps of these glasses can miss those of real films by about 2 eV either way. Silica's is 9.9 eV against a measured 8.9 (Afanas'ev and Stesmans, 2000), and MgO's barriers on GaN are 2.3 eV for holes and 0.1 for electrons, against a measured 1.2 and 2.8 (Supardan and colleagues, 2019)."], "against_photoemission": "This very pair wasn't compared. In the check's Al₂O₃ on GaN, the insulator's conduction edge over the channel's valence edge is 0.13 eV above the median of 3 series of measurements (whose values span 0.8 eV), and the barrier for holes is within 0.1 eV of the median of 2 series of measurements (whose values span 0.8 eV). This design may miss by another amount.", "quench_ps": 13.8, "partly_crystallised": false, "strongest_bragg_peak_of_the_cations": 0.168, "barriers_ev": {"electrons": 0.951, "holes": 1.468}, "r2scan_gap_at_one_k_point_ev": 2.229, "largest_force_left_ev_angstrom": 0.055, "structure_from_learned_potential": {"lattice_angstrom": [[9.567, 5.524, 0.0], [-9.567, 5.524, 0.0], [0.0, 0.0, 45.853]], "sites_fractional": [["Ga", 0.0094, 0.506, 0.615], ["Ga", 0.1642, 0.8335, 0.6094], ["Ga", 0.9989, 0.0008, 0.6085], ["Ga", 0.1711, 0.3351, 0.6116], ["Ga", 0.3338, 0.6732, 0.6103], ["Ga", 0.33, 0.1648, 0.6147], ["Ga", 0.4989, 0.4967, 0.6134], ["Ga", 0.6662, 0.8269, 0.6114], ["Ga", 0.5094, 0.0044, 0.6116], ["Ga", 0.6656, 0.3295, 0.6143], ["Ga", 0.8315, 0.665, 0.611], ["Ga", 0.839, 0.1731, 0.6096], ["N", 0.1673, 0.6693, 0.5965], ["N", 0.3374, 0.0015, 0.5997], ["N", 0.1675, 0.1676, 0.5972], ["N", 0.3367, 0.5048, 0.5988], ["N", 0.5039, 0.8356, 0.5972], ["N", 0.4991, 0.3301, 0.5993], ["N", 0.6646, 0.6609, 0.5974], ["N", 0.8291, 0.9987, 0.5975], ["N", 0.6704, 0.1705, 0.597], ["N", 0.836, 0.4981, 0.6006], ["N", 0.9968, 0.832, 0.5963], ["N", 0.008, 0.341, 0.5977], ["Ga", 0.1661, 0.6661, 0.5547], ["Ga", 0.3345, 0.0011, 0.556], ["Ga", 0.1678, 0.1675, 0.555], ["Ga", 0.3343, 0.5007, 0.5557], ["Ga", 0.5006, 0.8338, 0.555], ["Ga", 0.5001, 0.3327, 0.5564], ["Ga", 0.666, 0.6655, 0.5551], ["Ga", 0.832, 0.9995, 0.5549], ["Ga", 0.6669, 0.1675, 0.555], ["Ga", 0.8339, 0.4989, 0.5566], ["Ga", 0.9992, 0.8326, 0.5543], ["Ga", 0.002, 0.3356, 0.5554], ["N", 0.0, 0.5, 0.5413], ["N", 0.1667, 0.8333, 0.5413], ["N", 0.0, 0.0, 0.5413], ["N", 0.1667, 0.3333, 0.5413], ["N", 0.3333, 0.6667, 0.5413], ["N", 0.3333, 0.1667, 0.5413], ["N", 0.5, 0.5, 0.5413], ["N", 0.6667, 0.8333, 0.5413], ["N", 0.5, 0.0, 0.5413], ["N", 0.6667, 0.3333, 0.5413], ["N", 0.8333, 0.6667, 0.5413], ["N", 0.8333, 0.1667, 0.5413], ["Ga", 0.0, 0.5, 0.4986], ["Ga", 0.1667, 0.8333, 0.4986], ["Ga", 0.0, 0.0, 0.4986], ["Ga", 0.1667, 0.3333, 0.4986], ["Ga", 0.3333, 0.6667, 0.4986], ["Ga", 0.3333, 0.1667, 0.4986], ["Ga", 0.5, 0.5, 0.4986], ["Ga", 0.6667, 0.8333, 0.4986], ["Ga", 0.5, 0.0, 0.4986], ["Ga", 0.6667, 0.3333, 0.4986], ["Ga", 0.8333, 0.6667, 0.4986], ["Ga", 0.8333, 0.1667, 0.4986], ["N", 0.1667, 0.6667, 0.4847], ["N", 0.3333, 1.0, 0.4847], ["N", 0.1667, 0.1667, 0.4847], ["N", 0.3333, 0.5, 0.4847], ["N", 0.5, 0.8333, 0.4847], ["N", 0.5, 0.3333, 0.4847], ["N", 0.6667, 0.6667, 0.4847], ["N", 0.8333, 1.0, 0.4847], ["N", 0.6667, 0.1667, 0.4847], ["N", 0.8333, 0.5, 0.4847], ["N", 0.0, 0.8333, 0.4847], ["N", 1.0, 0.3333, 0.4847], ["Ga", 0.1667, 0.6667, 0.442], ["Ga", 0.3333, 1.0, 0.442], ["Ga", 0.1667, 0.1667, 0.442], ["Ga", 0.3333, 0.5, 0.442], ["Ga", 0.5, 0.8333, 0.442], ["Ga", 0.5, 0.3333, 0.442], ["Ga", 0.6667, 0.6667, 0.442], ["Ga", 0.8333, 1.0, 0.442], ["Ga", 0.6667, 0.1667, 0.442], ["Ga", 0.8333, 0.5, 0.442], ["Ga", 0.0, 0.8333, 0.442], ["Ga", 1.0, 0.3333, 0.442], ["N", 0.0, 0.5, 0.428], ["N", 0.1667, 0.8333, 0.428], ["N", 0.0, 0.0, 0.428], ["N", 0.1667, 0.3333, 0.428], ["N", 0.3333, 0.6667, 0.428], ["N", 0.3333, 0.1667, 0.428], ["N", 0.5, 0.5, 0.428], ["N", 0.6667, 0.8333, 0.428], ["N", 0.5, 0.0, 0.428], ["N", 0.6667, 0.3333, 0.428], ["N", 0.8333, 0.6667, 0.428], ["N", 0.8333, 0.1667, 0.428], ["Ga", 0.0, 0.5, 0.3853], ["Ga", 0.1667, 0.8333, 0.3853], ["Ga", 0.0, 0.0, 0.3853], ["Ga", 0.1667, 0.3333, 0.3853], ["Ga", 0.3333, 0.6667, 0.3853], ["Ga", 0.3333, 0.1667, 0.3853], ["Ga", 0.5, 0.5, 0.3853], ["Ga", 0.6667, 0.8333, 0.3853], ["Ga", 0.5, 0.0, 0.3853], ["Ga", 0.6667, 0.3333, 0.3853], ["Ga", 0.8333, 0.6667, 0.3853], ["Ga", 0.8333, 0.1667, 0.3853], ["N", 0.1667, 0.6667, 0.3714], ["N", 0.3333, 1.0, 0.3714], ["N", 0.1667, 0.1667, 0.3714], ["N", 0.3333, 0.5, 0.3714], ["N", 0.5, 0.8333, 0.3714], ["N", 0.5, 0.3333, 0.3714], ["N", 0.6667, 0.6667, 0.3714], ["N", 0.8333, 1.0, 0.3714], ["N", 0.6667, 0.1667, 0.3714], ["N", 0.8333, 0.5, 0.3714], ["N", 0.0, 0.8333, 0.3714], ["N", 1.0, 0.3333, 0.3714], ["H", 0.3333, 1.0, 0.3491], ["H", 0.1667, 0.1667, 0.3491], ["H", 0.3333, 0.5, 0.3491], ["H", 0.5, 0.8333, 0.3491], ["H", 0.6667, 0.6667, 0.3491], ["H", 0.6667, 0.1667, 0.3491], ["H", 0.8333, 0.5, 0.3491], ["H", 0.0, 0.8333, 0.3491], ["H", 1.0, 0.3333, 0.3491], ["Ga", 0.0008, 0.4953, 0.0022], ["Ga", 0.1622, 0.8201, 0.9953], ["Ga", 0.9959, 0.9943, 0.9968], ["Ga", 0.1652, 0.3299, 0.9996], ["Ga", 0.3333, 0.6651, 0.003], ["Ga", 0.3348, 0.1605, 0.9979], ["Ga", 0.4968, 0.4919, 0.0033], ["Ga", 0.6648, 0.8277, 0.9975], ["Ga", 0.5005, 0.9956, 0.9997], ["Ga", 0.6658, 0.3261, 0.9993], ["Ga", 0.8349, 0.6645, 0.0071], ["Ga", 0.8328, 0.1613, 0.0019], ["N", 0.1649, 0.6629, 0.0151], ["N", 0.3278, 0.9899, 0.0118], ["N", 0.1661, 0.1618, 0.0116], ["N", 0.3311, 0.4945, 0.0148], ["N", 0.5032, 0.8309, 0.0144], ["N", 0.4997, 0.3259, 0.0146], ["N", 0.6661, 0.6631, 0.0141], ["N", 0.8297, 0.9912, 0.0134], ["N", 0.6655, 0.1632, 0.0145], ["N", 0.8307, 0.4947, 0.0141], ["N", 0.0026, 0.8312, 0.0132], ["N", 0.001, 0.3288, 0.0154], ["Ga", 0.1665, 0.6675, 0.0569], ["Ga", 0.3322, 0.9982, 0.0552], ["Ga", 0.1668, 0.166, 0.0553], ["Ga", 0.332, 0.4989, 0.0572], ["Ga", 0.5015, 0.834, 0.0566], ["Ga", 0.4997, 0.331, 0.0567], ["Ga", 0.6657, 0.6674, 0.0574], ["Ga", 0.8329, 0.9982, 0.0559], ["Ga", 0.6663, 0.1661, 0.0567], ["Ga", 0.8326, 0.4975, 0.0575], ["Ga", 0.0032, 0.8357, 0.0564], ["Ga", 0.0007, 0.3326, 0.0572], ["N", 0.0, 0.5, 0.0706], ["N", 0.1667, 0.8333, 0.0706], ["N", 0.0, 0.0, 0.0706], ["N", 0.1667, 0.3333, 0.0706], ["N", 0.3333, 0.6667, 0.0706], ["N", 0.3333, 0.1667, 0.0706], ["N", 0.5, 0.5, 0.0706], ["N", 0.6667, 0.8333, 0.0706], ["N", 0.5, 0.0, 0.0706], ["N", 0.6667, 0.3333, 0.0706], ["N", 0.8333, 0.6667, 0.0706], ["N", 0.8333, 0.1667, 0.0706], ["Ga", 0.0, 0.5, 0.1133], ["Ga", 0.1667, 0.8333, 0.1133], ["Ga", 0.0, 0.0, 0.1133], ["Ga", 0.1667, 0.3333, 0.1133], ["Ga", 0.3333, 0.6667, 0.1133], ["Ga", 0.3333, 0.1667, 0.1133], ["Ga", 0.5, 0.5, 0.1133], ["Ga", 0.6667, 0.8333, 0.1133], ["Ga", 0.5, 0.0, 0.1133], ["Ga", 0.6667, 0.3333, 0.1133], ["Ga", 0.8333, 0.6667, 0.1133], ["Ga", 0.8333, 0.1667, 0.1133], ["N", 0.1667, 0.6667, 0.1272], ["N", 0.3333, 1.0, 0.1272], ["N", 0.1667, 0.1667, 0.1272], ["N", 0.3333, 0.5, 0.1272], ["N", 0.5, 0.8333, 0.1272], ["N", 0.5, 0.3333, 0.1272], ["N", 0.6667, 0.6667, 0.1272], ["N", 0.8333, 1.0, 0.1272], ["N", 0.6667, 0.1667, 0.1272], ["N", 0.8333, 0.5, 0.1272], ["N", 0.0, 0.8333, 0.1272], ["N", 1.0, 0.3333, 0.1272], ["Ga", 0.1667, 0.6667, 0.1699], ["Ga", 0.3333, 1.0, 0.1699], ["Ga", 0.1667, 0.1667, 0.1699], ["Ga", 0.3333, 0.5, 0.1699], ["Ga", 0.5, 0.8333, 0.1699], ["Ga", 0.5, 0.3333, 0.1699], ["Ga", 0.6667, 0.6667, 0.1699], ["Ga", 0.8333, 1.0, 0.1699], ["Ga", 0.6667, 0.1667, 0.1699], ["Ga", 0.8333, 0.5, 0.1699], ["Ga", 0.0, 0.8333, 0.1699], ["Ga", 1.0, 0.3333, 0.1699], ["N", 0.0, 0.5, 0.1839], ["N", 0.1667, 0.8333, 0.1839], ["N", 0.0, 0.0, 0.1839], ["N", 0.1667, 0.3333, 0.1839], ["N", 0.3333, 0.6667, 0.1839], ["N", 0.3333, 0.1667, 0.1839], ["N", 0.5, 0.5, 0.1839], ["N", 0.6667, 0.8333, 0.1839], ["N", 0.5, 0.0, 0.1839], ["N", 0.6667, 0.3333, 0.1839], ["N", 0.8333, 0.6667, 0.1839], ["N", 0.8333, 0.1667, 0.1839], ["Ga", 0.0, 0.5, 0.2266], ["Ga", 0.1667, 0.8333, 0.2266], ["Ga", 0.0, 0.0, 0.2266], ["Ga", 0.1667, 0.3333, 0.2266], ["Ga", 0.3333, 0.6667, 0.2266], ["Ga", 0.3333, 0.1667, 0.2266], ["Ga", 0.5, 0.5, 0.2266], ["Ga", 0.6667, 0.8333, 0.2266], ["Ga", 0.5, 0.0, 0.2266], ["Ga", 0.6667, 0.3333, 0.2266], ["Ga", 0.8333, 0.6667, 0.2266], ["Ga", 0.8333, 0.1667, 0.2266], ["N", 0.1667, 0.6667, 0.2405], ["N", 0.3333, 1.0, 0.2405], ["N", 0.1667, 0.1667, 0.2405], ["N", 0.3333, 0.5, 0.2405], ["N", 0.5, 0.8333, 0.2405], ["N", 0.5, 0.3333, 0.2405], ["N", 0.6667, 0.6667, 0.2405], ["N", 0.8333, 1.0, 0.2405], ["N", 0.6667, 0.1667, 0.2405], ["N", 0.8333, 0.5, 0.2405], ["N", 0.0, 0.8333, 0.2405], ["N", 1.0, 0.3333, 0.2405], ["H", 0.3333, 1.0, 0.2628], ["H", 0.1667, 0.1667, 0.2628], ["H", 0.3333, 0.5, 0.2628], ["H", 0.5, 0.8333, 0.2628], ["H", 0.6667, 0.6667, 0.2628], ["H", 0.6667, 0.1667, 0.2628], ["H", 0.8333, 0.5, 0.2628], ["H", 0.0, 0.8333, 0.2628], ["H", 1.0, 0.3333, 0.2628], ["O", 0.6851, 0.3453, 0.8764], ["Al", 0.822, 0.6233, 0.8992], ["In", 0.9845, 0.1353, 0.6737], ["O", 0.6384, 0.7822, 0.9574], ["O", 0.3126, 0.8906, 0.6928], ["O", 0.3789, 0.1851, 0.9589], ["O", 0.082, 0.5445, 0.8571], ["O", 0.9444, 0.5785, 0.9087], ["O", 0.2174, 0.672, 0.8095], ["O", 0.384, 0.4545, 0.807], ["O", 0.1583, 0.3575, 0.9584], ["O", 0.0691, 0.5512, 0.6534], ["Al", 0.0344, 0.0189, 0.8111], ["O", 0.4465, 0.2682, 0.6982], ["In", 0.0235, 0.9053, 0.7424], ["O", 0.4622, 0.0922, 0.9038], ["O", 0.2063, 0.6439, 0.7031], ["Al", 0.2079, 0.3271, 0.7954], ["O", 0.0254, 0.9705, 0.848], ["Al", 0.7808, 0.0346, 0.8773], ["Al", 0.3402, 0.1037, 0.827], ["O", 0.568, 0.005, 0.6508], ["O", 0.8788, 0.2892, 0.9144], ["Al", 0.9893, 0.6152, 0.7523], ["O", 0.9557, 0.0467, 0.7445], ["In", 0.9007, 0.3894, 0.8763], ["O", 0.3379, 0.6672, 0.9635], ["Al", 0.338, 0.1253, 0.9224], ["Al", 0.0722, 0.2258, 0.7328], ["Al", 0.5048, 0.8201, 0.7714], ["O", 0.979, 0.9787, 0.6483], ["Al", 0.6837, 0.8923, 0.7148], ["Al", 0.9874, 0.3331, 0.9451], ["O", 0.0119, 0.3051, 0.7038], ["O", 0.677, 0.5513, 0.924], ["Al", 0.8303, 0.0718, 0.7696], ["In", 0.706, 0.439, 0.8344], ["O", 0.4405, 0.3081, 0.9117], ["O", 0.9113, 0.2364, 0.7523], ["O", 0.2788, 0.9666, 0.7987], ["O", 0.1889, 0.3319, 0.6522], ["Al", 0.1984, 0.7343, 0.6705], ["O", 0.8653, 0.2046, 0.6489], ["O", 0.1213, 0.815, 0.6491], ["O", 0.7031, 0.7436, 0.7063], ["O", 0.6764, 0.9233, 0.753], ["O", 0.6519, 0.9953, 0.9062], ["O", 0.9898, 0.4798, 0.9626], ["Al", 0.8729, 0.3135, 0.7233], ["O", 0.7123, 0.2453, 0.7032], ["O", 0.9226, 0.4824, 0.7291], ["O", 0.3417, 0.9467, 0.8493], ["Al", 0.2811, 0.937, 0.761], ["O", 0.5293, 0.1945, 0.8216], ["O", 0.2455, 0.0515, 0.7426], ["Al", 0.5817, 0.6246, 0.9383], ["Al", 0.5468, 0.5733, 0.7901], ["O", 0.74, 0.8718, 0.8557], ["O", 0.3406, 0.7262, 0.6498], ["Al", 0.9861, 0.9689, 0.9221], ["O", 0.3903, 0.6678, 0.7488], ["O", 0.4944, 0.4806, 0.9632], ["O", 0.5392, 0.5371, 0.7517], ["Al", 0.5022, 0.2955, 0.8773], ["O", 0.1662, 0.0583, 0.9116], ["Al", 0.8722, 0.8286, 0.8638], ["O", 0.445, 0.6567, 0.8515], ["Al", 0.6216, 0.3345, 0.6886], ["O", 0.5274, 0.9961, 0.9603], ["O", 0.8213, 0.6898, 0.6518], ["O", 0.4141, 0.9023, 0.7517], ["O", 0.9648, 0.8634, 0.7911], ["O", 0.3346, 0.1801, 0.8605], ["O", 0.1309, 0.773, 0.9569], ["Al", 0.3409, 0.3262, 0.6763], ["O", 0.8519, 0.1836, 0.9629], ["O", 0.9602, 0.5922, 0.791], ["In", 0.681, 0.1614, 0.9344], ["Al", 0.9014, 0.2338, 0.8184], ["Al", 0.8663, 0.6826, 0.79], ["Al", 0.6934, 0.6062, 0.7286], ["Al", 0.4025, 0.4783, 0.8465], ["O", 0.5108, 0.8246, 0.7017], ["O", 0.5807, 0.7427, 0.7985], ["O", 0.8233, 0.6482, 0.8596], ["O", 0.2189, 0.3508, 0.7559], ["O", 0.8468, 0.6713, 0.7503], ["O", 0.3017, 0.1673, 0.6536], ["In", 0.4911, 0.828, 0.9339], ["Al", 0.7115, 0.15, 0.6703], ["O", 0.5044, 0.4835, 0.6541], ["O", 0.8663, 0.3877, 0.8269], ["O", 0.6829, 0.513, 0.6971], ["O", 0.0798, 0.3721, 0.8086], ["O", 0.1544, 0.5299, 0.9197], ["In", 0.2712, 0.0563, 0.6965], ["Al", 0.3526, 0.7859, 0.7206], ["O", 0.5976, 0.9892, 0.8529], ["O", 0.7392, 0.1293, 0.798], ["O", 0.9407, 0.0657, 0.8971], ["O", 0.1587, 0.1859, 0.7015], ["Al", 0.5771, 0.8146, 0.8351], ["Al", 0.3674, 0.5034, 0.7379], ["Al", 0.6562, 0.6371, 0.6707], ["O", 0.8765, 0.1902, 0.8561], ["O", 0.2073, 0.1681, 0.8087], ["Al", 0.3058, 0.8418, 0.818], ["O", 0.484, 0.8944, 0.8064], ["O", 0.5333, 0.4422, 0.855], ["O", 0.9381, 0.0984, 0.8017], ["Al", 0.0547, 0.5266, 0.8176], ["O", 0.3683, 0.8014, 0.8969], ["O", 0.6588, 0.2868, 0.6536], ["Al", 0.9823, 0.8344, 0.6637], ["Al", 0.5417, 0.3698, 0.9434], ["In", 0.142, 0.1664, 0.8741], ["O", 0.6963, 0.569, 0.802], ["In", 0.2644, 0.5987, 0.8785], ["Al", 0.0661, 0.6196, 0.9365], ["O", 0.7724, 0.038, 0.692], ["O", 0.661, 0.3235, 0.9584], ["O", 0.6204, 0.7713, 0.6511], ["O", 0.9686, 0.9632, 0.9589], ["O", 0.0386, 0.8811, 0.6986], ["Al", 0.457, 0.9644, 0.8792], ["Al", 0.5916, 0.0755, 0.8192], ["Al", 0.5102, 0.8343, 0.6641], ["In", 0.1687, 0.4708, 0.6801], ["O", 0.2462, 0.3874, 0.867], ["Al", 0.2821, 0.52, 0.9413], ["O", 0.8884, 0.8087, 0.9026], ["O", 0.3443, 0.4654, 0.7006], ["O", 0.1308, 0.7811, 0.7498], ["O", 0.4336, 0.5987, 0.9186]]}, "structure_after_r2scan": {"lattice_angstrom": [[9.567, 5.524, 0.0], [-9.567, 5.524, 0.0], [0.0, 0.0, 45.853]], "sites_fractional": [["Ga", 0.0093, 0.5081, 0.615], ["Ga", 0.1638, 0.8358, 0.6096], ["Ga", 0.9988, 0.0036, 0.6086], ["Ga", 0.1712, 0.3377, 0.6119], ["Ga", 0.3335, 0.6759, 0.6105], ["Ga", 0.3299, 0.1679, 0.6148], ["Ga", 0.4993, 0.4993, 0.6134], ["Ga", 0.6659, 0.8292, 0.6115], ["Ga", 0.5096, 0.0071, 0.6116], ["Ga", 0.6654, 0.3319, 0.6143], ["Ga", 0.8316, 0.6678, 0.6114], ["Ga", 0.8386, 0.1754, 0.6097], ["N", 0.1674, 0.6719, 0.5966], ["N", 0.3372, 0.0039, 0.5998], ["N", 0.1674, 0.1701, 0.5973], ["N", 0.337, 0.5075, 0.5989], ["N", 0.504, 0.8381, 0.5972], ["N", 0.4991, 0.3327, 0.5993], ["N", 0.6649, 0.6636, 0.5975], ["N", 0.8289, 0.001, 0.5976], ["N", 0.6704, 0.173, 0.597], ["N", 0.836, 0.5008, 0.6007], ["N", 0.9967, 0.8345, 0.5964], ["N", 0.008, 0.3431, 0.5978], ["Ga", 0.1661, 0.6664, 0.5549], ["Ga", 0.3345, 0.0015, 0.5561], ["Ga", 0.1677, 0.1678, 0.5552], ["Ga", 0.3343, 0.501, 0.5558], ["Ga", 0.5007, 0.8341, 0.5551], ["Ga", 0.5, 0.333, 0.5564], ["Ga", 0.666, 0.6657, 0.5552], ["Ga", 0.8319, 0.9998, 0.555], ["Ga", 0.6669, 0.1678, 0.555], ["Ga", 0.8339, 0.4993, 0.5567], ["Ga", 0.9991, 0.8329, 0.5545], ["Ga", 0.0021, 0.3358, 0.5555], ["N", 0.0, 0.5, 0.5413], ["N", 0.1667, 0.8333, 0.5413], ["N", 0.0, 0.0, 0.5413], ["N", 0.1667, 0.3333, 0.5413], ["N", 0.3333, 0.6667, 0.5413], ["N", 0.3333, 0.1667, 0.5413], ["N", 0.5, 0.5, 0.5413], ["N", 0.6667, 0.8333, 0.5413], ["N", 0.5, 0.0, 0.5413], ["N", 0.6667, 0.3333, 0.5413], ["N", 0.8333, 0.6667, 0.5413], ["N", 0.8333, 0.1667, 0.5413], ["Ga", 0.0, 0.5, 0.4986], ["Ga", 0.1667, 0.8333, 0.4986], ["Ga", 0.0, 0.0, 0.4986], ["Ga", 0.1667, 0.3333, 0.4986], ["Ga", 0.3333, 0.6667, 0.4986], ["Ga", 0.3333, 0.1667, 0.4986], ["Ga", 0.5, 0.5, 0.4986], ["Ga", 0.6667, 0.8333, 0.4986], ["Ga", 0.5, 0.0, 0.4986], ["Ga", 0.6667, 0.3333, 0.4986], ["Ga", 0.8333, 0.6667, 0.4986], ["Ga", 0.8333, 0.1667, 0.4986], ["N", 0.1667, 0.6667, 0.4847], ["N", 0.3333, 1.0, 0.4847], ["N", 0.1667, 0.1667, 0.4847], ["N", 0.3333, 0.5, 0.4847], ["N", 0.5, 0.8333, 0.4847], ["N", 0.5, 0.3333, 0.4847], ["N", 0.6667, 0.6667, 0.4847], ["N", 0.8333, 1.0, 0.4847], ["N", 0.6667, 0.1667, 0.4847], ["N", 0.8333, 0.5, 0.4847], ["N", 0.0, 0.8333, 0.4847], ["N", 1.0, 0.3333, 0.4847], ["Ga", 0.1667, 0.6667, 0.442], ["Ga", 0.3333, 1.0, 0.442], ["Ga", 0.1667, 0.1667, 0.442], ["Ga", 0.3333, 0.5, 0.442], ["Ga", 0.5, 0.8333, 0.442], ["Ga", 0.5, 0.3333, 0.442], ["Ga", 0.6667, 0.6667, 0.442], ["Ga", 0.8333, 1.0, 0.442], ["Ga", 0.6667, 0.1667, 0.442], ["Ga", 0.8333, 0.5, 0.442], ["Ga", 0.0, 0.8333, 0.442], ["Ga", 1.0, 0.3333, 0.442], ["N", 0.0, 0.5, 0.428], ["N", 0.1667, 0.8333, 0.428], ["N", 0.0, 0.0, 0.428], ["N", 0.1667, 0.3333, 0.428], ["N", 0.3333, 0.6667, 0.428], ["N", 0.3333, 0.1667, 0.428], ["N", 0.5, 0.5, 0.428], ["N", 0.6667, 0.8333, 0.428], ["N", 0.5, 0.0, 0.428], ["N", 0.6667, 0.3333, 0.428], ["N", 0.8333, 0.6667, 0.428], ["N", 0.8333, 0.1667, 0.428], ["Ga", 0.0, 0.5, 0.3853], ["Ga", 0.1667, 0.8333, 0.3853], ["Ga", 0.0, 0.0, 0.3853], ["Ga", 0.1667, 0.3333, 0.3853], ["Ga", 0.3333, 0.6667, 0.3853], ["Ga", 0.3333, 0.1667, 0.3853], ["Ga", 0.5, 0.5, 0.3853], ["Ga", 0.6667, 0.8333, 0.3853], ["Ga", 0.5, 0.0, 0.3853], ["Ga", 0.6667, 0.3333, 0.3853], ["Ga", 0.8333, 0.6667, 0.3853], ["Ga", 0.8333, 0.1667, 0.3853], ["N", 0.1667, 0.6667, 0.3714], ["N", 0.3333, 1.0, 0.3714], ["N", 0.1667, 0.1667, 0.3714], ["N", 0.3333, 0.5, 0.3714], ["N", 0.5, 0.8333, 0.3714], ["N", 0.5, 0.3333, 0.3714], ["N", 0.6667, 0.6667, 0.3714], ["N", 0.8333, 1.0, 0.3714], ["N", 0.6667, 0.1667, 0.3714], ["N", 0.8333, 0.5, 0.3714], ["N", 0.0, 0.8333, 0.3714], ["N", 1.0, 0.3333, 0.3714], ["H", 0.3333, 1.0, 0.3491], ["H", 0.1667, 0.1667, 0.3491], ["H", 0.3333, 0.5, 0.3491], ["H", 0.5, 0.8333, 0.3491], ["H", 0.6667, 0.6667, 0.3491], ["H", 0.6667, 0.1667, 0.3491], ["H", 0.8333, 0.5, 0.3491], ["H", 0.0, 0.8333, 0.3491], ["H", 1.0, 0.3333, 0.3491], ["Ga", 0.0005, 0.4969, 0.0022], ["Ga", 0.1617, 0.8218, 0.9956], ["Ga", 0.9958, 0.9961, 0.9969], ["Ga", 0.1648, 0.3318, 0.9991], ["Ga", 0.333, 0.6669, 0.0028], ["Ga", 0.3348, 0.1624, 0.9978], ["Ga", 0.4967, 0.4935, 0.0034], ["Ga", 0.6646, 0.8293, 0.9975], ["Ga", 0.5003, 0.9969, 0.9997], ["Ga", 0.6654, 0.3278, 0.9992], ["Ga", 0.8351, 0.6664, 0.0067], ["Ga", 0.8324, 0.1629, 0.0016], ["N", 0.1647, 0.6642, 0.0151], ["N", 0.3281, 0.9919, 0.0118], ["N", 0.1663, 0.1641, 0.0115], ["N", 0.3308, 0.4961, 0.0147], ["N", 0.5029, 0.832, 0.0144], ["N", 0.4997, 0.3275, 0.0146], ["N", 0.6662, 0.6647, 0.0141], ["N", 0.8295, 0.9931, 0.0133], ["N", 0.6655, 0.1649, 0.0145], ["N", 0.8307, 0.4964, 0.0141], ["N", 0.0026, 0.8331, 0.0134], ["N", 0.001, 0.3304, 0.0152], ["Ga", 0.1665, 0.6676, 0.0568], ["Ga", 0.3322, 0.9984, 0.0551], ["Ga", 0.1668, 0.1665, 0.0552], ["Ga", 0.3316, 0.4989, 0.057], ["Ga", 0.5014, 0.8342, 0.0565], ["Ga", 0.4997, 0.3312, 0.0567], ["Ga", 0.6658, 0.6676, 0.0573], ["Ga", 0.8327, 0.9985, 0.0558], ["Ga", 0.6662, 0.1662, 0.0566], ["Ga", 0.8325, 0.4978, 0.0573], ["Ga", 0.0032, 0.8359, 0.0564], ["Ga", 0.0007, 0.3327, 0.057], ["N", 0.0, 0.5, 0.0706], ["N", 0.1667, 0.8333, 0.0706], ["N", 0.0, 0.0, 0.0706], ["N", 0.1667, 0.3333, 0.0706], ["N", 0.3333, 0.6667, 0.0706], ["N", 0.3333, 0.1667, 0.0706], ["N", 0.5, 0.5, 0.0706], ["N", 0.6667, 0.8333, 0.0706], ["N", 0.5, 0.0, 0.0706], ["N", 0.6667, 0.3333, 0.0706], ["N", 0.8333, 0.6667, 0.0706], ["N", 0.8333, 0.1667, 0.0706], ["Ga", 0.0, 0.5, 0.1133], ["Ga", 0.1667, 0.8333, 0.1133], ["Ga", 0.0, 0.0, 0.1133], ["Ga", 0.1667, 0.3333, 0.1133], ["Ga", 0.3333, 0.6667, 0.1133], ["Ga", 0.3333, 0.1667, 0.1133], ["Ga", 0.5, 0.5, 0.1133], ["Ga", 0.6667, 0.8333, 0.1133], ["Ga", 0.5, 0.0, 0.1133], ["Ga", 0.6667, 0.3333, 0.1133], ["Ga", 0.8333, 0.6667, 0.1133], ["Ga", 0.8333, 0.1667, 0.1133], ["N", 0.1667, 0.6667, 0.1272], ["N", 0.3333, 1.0, 0.1272], ["N", 0.1667, 0.1667, 0.1272], ["N", 0.3333, 0.5, 0.1272], ["N", 0.5, 0.8333, 0.1272], ["N", 0.5, 0.3333, 0.1272], ["N", 0.6667, 0.6667, 0.1272], ["N", 0.8333, 1.0, 0.1272], ["N", 0.6667, 0.1667, 0.1272], ["N", 0.8333, 0.5, 0.1272], ["N", 0.0, 0.8333, 0.1272], ["N", 1.0, 0.3333, 0.1272], ["Ga", 0.1667, 0.6667, 0.1699], ["Ga", 0.3333, 1.0, 0.1699], ["Ga", 0.1667, 0.1667, 0.1699], ["Ga", 0.3333, 0.5, 0.1699], ["Ga", 0.5, 0.8333, 0.1699], ["Ga", 0.5, 0.3333, 0.1699], ["Ga", 0.6667, 0.6667, 0.1699], ["Ga", 0.8333, 1.0, 0.1699], ["Ga", 0.6667, 0.1667, 0.1699], ["Ga", 0.8333, 0.5, 0.1699], ["Ga", 0.0, 0.8333, 0.1699], ["Ga", 1.0, 0.3333, 0.1699], ["N", 0.0, 0.5, 0.1839], ["N", 0.1667, 0.8333, 0.1839], ["N", 0.0, 0.0, 0.1839], ["N", 0.1667, 0.3333, 0.1839], ["N", 0.3333, 0.6667, 0.1839], ["N", 0.3333, 0.1667, 0.1839], ["N", 0.5, 0.5, 0.1839], ["N", 0.6667, 0.8333, 0.1839], ["N", 0.5, 0.0, 0.1839], ["N", 0.6667, 0.3333, 0.1839], ["N", 0.8333, 0.6667, 0.1839], ["N", 0.8333, 0.1667, 0.1839], ["Ga", 0.0, 0.5, 0.2266], ["Ga", 0.1667, 0.8333, 0.2266], ["Ga", 0.0, 0.0, 0.2266], ["Ga", 0.1667, 0.3333, 0.2266], ["Ga", 0.3333, 0.6667, 0.2266], ["Ga", 0.3333, 0.1667, 0.2266], ["Ga", 0.5, 0.5, 0.2266], ["Ga", 0.6667, 0.8333, 0.2266], ["Ga", 0.5, 0.0, 0.2266], ["Ga", 0.6667, 0.3333, 0.2266], ["Ga", 0.8333, 0.6667, 0.2266], ["Ga", 0.8333, 0.1667, 0.2266], ["N", 0.1667, 0.6667, 0.2405], ["N", 0.3333, 1.0, 0.2405], ["N", 0.1667, 0.1667, 0.2405], ["N", 0.3333, 0.5, 0.2405], ["N", 0.5, 0.8333, 0.2405], ["N", 0.5, 0.3333, 0.2405], ["N", 0.6667, 0.6667, 0.2405], ["N", 0.8333, 1.0, 0.2405], ["N", 0.6667, 0.1667, 0.2405], ["N", 0.8333, 0.5, 0.2405], ["N", 0.0, 0.8333, 0.2405], ["N", 1.0, 0.3333, 0.2405], ["H", 0.3333, 1.0, 0.2628], ["H", 0.1667, 0.1667, 0.2628], ["H", 0.3333, 0.5, 0.2628], ["H", 0.5, 0.8333, 0.2628], ["H", 0.6667, 0.6667, 0.2628], ["H", 0.6667, 0.1667, 0.2628], ["H", 0.8333, 0.5, 0.2628], ["H", 0.0, 0.8333, 0.2628], ["H", 1.0, 0.3333, 0.2628], ["O", 0.6778, 0.3487, 0.8758], ["Al", 0.8209, 0.6324, 0.8994], ["In", 0.9837, 0.141, 0.6742], ["O", 0.6357, 0.7845, 0.9575], ["O", 0.3107, 0.898, 0.693], ["O", 0.3779, 0.1893, 0.9589], ["O", 0.075, 0.5508, 0.8572], ["O", 0.9412, 0.5849, 0.9089], ["O", 0.2141, 0.6802, 0.8106], ["O", 0.3811, 0.4655, 0.8069], ["O", 0.1557, 0.3614, 0.958], ["O", 0.0697, 0.5561, 0.6533], ["Al", 0.0316, 0.0287, 0.8114], ["O", 0.4463, 0.2749, 0.6983], ["In", 0.0219, 0.9146, 0.7427], ["O", 0.4595, 0.0928, 0.9054], ["O", 0.2063, 0.651, 0.7032], ["Al", 0.2052, 0.3376, 0.7956], ["O", 0.0229, 0.9789, 0.8482], ["Al", 0.7786, 0.0419, 0.8772], ["Al", 0.3379, 0.112, 0.8272], ["O", 0.5691, 0.0104, 0.6508], ["O", 0.8737, 0.2943, 0.9143], ["Al", 0.9865, 0.6241, 0.7527], ["O", 0.954, 0.0555, 0.7448], ["In", 0.8942, 0.3953, 0.8763], ["O", 0.3339, 0.6699, 0.9633], ["Al", 0.3358, 0.1299, 0.9223], ["Al", 0.0696, 0.2341, 0.7331], ["Al", 0.5023, 0.8294, 0.7716], ["O", 0.9787, 0.9844, 0.6484], ["Al", 0.6818, 0.8995, 0.7152], ["Al", 0.9836, 0.3361, 0.9447], ["O", 0.01, 0.313, 0.7041], ["O", 0.6744, 0.5552, 0.9236], ["Al", 0.8274, 0.0801, 0.7698], ["In", 0.7024, 0.4461, 0.8339], ["O", 0.4385, 0.3127, 0.9118], ["O", 0.9089, 0.2446, 0.7526], ["O", 0.2745, 0.9745, 0.7991], ["O", 0.1892, 0.3384, 0.6524], ["Al", 0.1983, 0.7407, 0.6707], ["O", 0.8644, 0.209, 0.6489], ["O", 0.1195, 0.8194, 0.6492], ["O", 0.6997, 0.7497, 0.7066], ["O", 0.6741, 0.9316, 0.7533], ["O", 0.649, 0.9985, 0.906], ["O", 0.9882, 0.4827, 0.9626], ["Al", 0.8719, 0.3225, 0.7237], ["O", 0.7121, 0.2523, 0.7033], ["O", 0.9206, 0.4908, 0.7297], ["O", 0.3404, 0.9556, 0.8498], ["Al", 0.2785, 0.9451, 0.7614], ["O", 0.5259, 0.2029, 0.8211], ["O", 0.2437, 0.0598, 0.7428], ["Al", 0.5791, 0.6272, 0.9384], ["Al", 0.5446, 0.5836, 0.7902], ["O", 0.7375, 0.879, 0.8558], ["O", 0.3408, 0.7337, 0.6497], ["Al", 0.9845, 0.9772, 0.9221], ["O", 0.3892, 0.6768, 0.7489], ["O", 0.4953, 0.4838, 0.9634], ["O", 0.5371, 0.5453, 0.7519], ["Al", 0.499, 0.3086, 0.8768], ["O", 0.1644, 0.0661, 0.9116], ["Al", 0.87, 0.8363, 0.8639], ["O", 0.4419, 0.6662, 0.8515], ["Al", 0.6215, 0.3413, 0.6886], ["O", 0.5273, 0.9983, 0.9605], ["O", 0.8205, 0.6954, 0.652], ["O", 0.4117, 0.9111, 0.7519], ["O", 0.9627, 0.8731, 0.7914], ["O", 0.3326, 0.188, 0.8607], ["O", 0.1278, 0.7749, 0.9572], ["Al", 0.3422, 0.3342, 0.6764], ["O", 0.8491, 0.1871, 0.9627], ["O", 0.9573, 0.6015, 0.7914], ["In", 0.6765, 0.1643, 0.934], ["Al", 0.8975, 0.2421, 0.8185], ["Al", 0.8641, 0.6927, 0.7904], ["Al", 0.691, 0.613, 0.7289], ["Al", 0.3993, 0.4887, 0.8464], ["O", 0.5098, 0.8334, 0.7019], ["O", 0.5789, 0.7528, 0.7987], ["O", 0.8215, 0.6558, 0.8599], ["O", 0.2167, 0.3607, 0.756], ["O", 0.8447, 0.68, 0.7506], ["O", 0.3019, 0.1744, 0.6537], ["In", 0.4886, 0.8311, 0.9336], ["Al", 0.7115, 0.156, 0.6705], ["O", 0.5049, 0.489, 0.6541], ["O", 0.8618, 0.3947, 0.8267], ["O", 0.6817, 0.5197, 0.6974], ["O", 0.0758, 0.3808, 0.8084], ["O", 0.1498, 0.5325, 0.9193], ["In", 0.2694, 0.0641, 0.6968], ["Al", 0.3513, 0.7948, 0.7207], ["O", 0.5952, 0.9971, 0.853], ["O", 0.7353, 0.137, 0.798], ["O", 0.9389, 0.0738, 0.897], ["O", 0.1576, 0.1941, 0.702], ["Al", 0.5747, 0.8239, 0.8352], ["Al", 0.3658, 0.5119, 0.7381], ["Al", 0.6555, 0.643, 0.6711], ["O", 0.8731, 0.1978, 0.8562], ["O", 0.2039, 0.179, 0.8092], ["Al", 0.3026, 0.8503, 0.8186], ["O", 0.4802, 0.9029, 0.8065], ["O", 0.5307, 0.4534, 0.8546], ["O", 0.9338, 0.1062, 0.802], ["Al", 0.0502, 0.5345, 0.8177], ["O", 0.3645, 0.806, 0.897], ["O", 0.6582, 0.2922, 0.6537], ["Al", 0.9815, 0.8401, 0.664], ["Al", 0.5399, 0.3723, 0.9435], ["In", 0.1398, 0.1749, 0.874], ["O", 0.6937, 0.5792, 0.8022], ["In", 0.2584, 0.6059, 0.8779], ["Al", 0.0624, 0.6223, 0.9365], ["O", 0.7714, 0.044, 0.6921], ["O", 0.6596, 0.3273, 0.9585], ["O", 0.6195, 0.7757, 0.6512], ["O", 0.9674, 0.9677, 0.959], ["O", 0.0366, 0.8892, 0.6988], ["Al", 0.4548, 0.9701, 0.8795], ["Al", 0.5883, 0.0839, 0.8192], ["Al", 0.5104, 0.8401, 0.6642], ["In", 0.1686, 0.4769, 0.6806], ["O", 0.2436, 0.396, 0.8669], ["Al", 0.2783, 0.5243, 0.9408], ["O", 0.8854, 0.8168, 0.9027], ["O", 0.3458, 0.4738, 0.7007], ["O", 0.1286, 0.7892, 0.75], ["O", 0.4314, 0.6022, 0.9187]]}, "definitions": "The barrier for holes is the channel's valence edge less the insulator's, and that for electrons is the insulator's conduction edge less the channel's. By our own rule, the glass's valence edge passes over one filled level for every 20 anions, which in oxides usually puts it 0.2 to 0.7 eV under the highest, and with nitrogen can put it further. Its conduction edge passes over up to as many empty levels that are spread over fewer than ten atoms.", "run_times": ["r²SCAN and HSE06 on the channel's crystal (4 atoms): 11 s on 16 vCPUs (Intel Xeon).", "melt, quench and vibrations of the glass with PET-MAD, 6 runs (125 atoms): 2,620 to 3,454 s each on 4 vCPUs (AMD EPYC).", "r²SCAN relaxation of the glass in the DFT code, 6 runs (125 atoms): 129 to 639 s each on 16 vCPUs (AMD EPYC, Intel Xeon).", "levels of the glass in the DFT code, once with HSE06 and twice with dielectric-dependent PBE0, 6 runs (125 atoms): 150 to 293 s each on 16 vCPUs (AMD EPYC, Intel Xeon).", "melt and quench of the insulator on the channel with PET-MAD, 10 runs (302 atoms): 813 to 5,511 s each on 16 vCPUs (AMD EPYC, Intel Xeon).", "r²SCAN relaxation of the stack in the DFT code, 10 runs (392 atoms): 219 to 1,304 s each on 16 vCPUs (AMD EPYC, Intel Xeon)."]}